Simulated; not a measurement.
{"formula": "BiTaO4", "space_group": "Pnna", "property": "point defect", "of": {"defect": "interstitial Bi"}, "method": {"name": "r²SCAN supercell at one k-point, searched from several starting structures in PBEsol, relaxed in VASP, given its energies by single points in our DFT code, corrected for its size, and set against HSE06's band edges", "program": "VASP 6.6.1 for the supercells' structures, with our DFT code for their energies, our DFT code for the band edges and the permittivity, and pydefect 0.10.1 for the correction", "known_error": "This sort of defect wasn't checked systematically, but donors' levels deeper than 0.1 eV were 0.4 eV from measured ones on average, and anion vacancies' 0.6 eV; formation energies were 0.5 eV off for Schottky and Frenkel pairs, nearly all in halides, and a like calculation of neutral oxygen vacancies was 0.8 eV off. All those tests but the oxygen vacancies' had VASP's energies for the supercells, and not our DFT code's. The cells weren't relaxed again in our DFT code, which would usually change the energies only slightly. A capture's relaxation and emission peak are more sensitive to that."}, "notes": ["Charges from +5 to +1 were calculated, in a supercell of 96 atoms whose images lie 11.3 Å apart. There, at one mean-value k-point, away from Γ, VASP relaxed 19 defect structures with PBEsol, and then, with r²SCAN, the best at each charge that the defect held. A relaxation stops, often at its first step in the second functional, once it is predicted to gain under 4 meV more in the first or 8 meV in the second, and that gain is counted. One that runs out of steps may have up to 50 meV left. The size correction (after Kumagai and Oba) uses a static permittivity of 30 to 112 by axis.", "The remaining notes are on the crystal's structure and ground state.", "With spin–orbit coupling a gap in r²SCAN is usually too narrow, so it needn't be nearer the real one than the gap without."], "caution": "Some of these results are doubtful; see the notes after them.", "structure": {"cell": {"a": 5.66, "b": 11.801, "c": 4.985}, "sites": [["Bi", "4c", 0.25, 0, 0.2209], ["Ta", "4d", 0.6361, 0.25, 0.25], ["O", "8e", 0.0849, 0.0977, 0.9123], ["O", "8e", 0.1435, 0.6959, 0.0058]], "relaxed_in": "r²SCAN", "starting_structure": "a measured one from the Crystallography Open Database"}, "values": {"host_band_gap_eV": 4.45, "stable_charges": [5, 4, 3, 1], "further_charges_may_be_stable": true, "transition_levels": [{"charges": "+5/+4", "above_valence_band_eV": 0.89, "below_conduction_band_eV": 3.56}, {"charges": "+4/+3", "above_valence_band_eV": 0.95, "below_conduction_band_eV": 3.5}, {"charges": "+3/+1", "above_valence_band_eV": 3.08, "below_conduction_band_eV": 1.37}], "formation_energy_with_fermi_level_at_valence_band_top_eV": {"+5": -6.32, "+4": -5.43, "+3": -4.48, "+2": -1.23, "+1": 1.69}, "formation_energy_with_fermi_level_in_mid_gap_eV": 2.2, "growth_for_these_energies": {"favours_the_defect": "most", "chemical_potentials_from_elements_at_0_K_eV": {"Bi": 0.0}, "in_equilibrium_with": ["elemental Bi"]}, "opposite_growth": {"chemical_potentials_from_elements_at_0_K_eV": {"Bi": -2.05}, "in_equilibrium_with": ["O₂ gas at 1000 K and 1 bar", "solid BiTa₇O₁₉ from the Materials Project"], "adds_to_formation_energy_eV": 2.05}, "unpaired_electrons": {"+5": 0, "+4": 1, "+3": 0, "+1": 0}, "capture_of_a_carrier": {"charge_before": 1, "captures": "hole", "zero_phonon_line_eV": 2.92, "relaxation_energy_eV": 0.74, "mean_phonon_energy_meV": null, "huang_rhys_factor": null, "classical_barrier_to_nonradiative_capture_eV": null, "emission_peak_if_radiative_eV": 2.17, "emission_width_at_300_K_eV": 0.52}}, "ground_state": {"method": "r²SCAN", "program": "our DFT code", "energy_above_hull_meV_per_atom": 0, "magnetic_order": "none"}, "notes_on_the_results": {"notes": ["Aligned by the mean electrostatic potential, HSE06's valence-band top lies 0.67 eV below r²SCAN's, and its conduction-band bottom 0.28 eV above r²SCAN's, whose gap is 3.50 eV with the supercell's settings. These values leave out spin–orbit coupling, which narrows the ground state's gap by 0.27 eV. Unless it is said below, a deep level stays put while those edges move, so its depth changes by that edge's shift.", "The formation energies and levels are from single points in our DFT code with r²SCAN, at the same k-point, on the structures that VASP relaxed: the perfect cell's and the defect's at charges of +5, +4, +3, +2 and +1. The elements' energies are our DFT code's too, as the chemical potentials are. The structures, the spins, the orbitals that decide which states count, the band masses and the relaxation that follows a capture are VASP's. So are r²SCAN's own gap and band edges above, and the energy by which the perfect crystal traps a carrier, which therefore compares only roughly with the energies here.", "The level (+3/+1) takes more than one electron at once (negative U), and there the charge +2 lies 0.17 eV higher. It isn't known whether the defect can turn negative.", "At a charge of +3, it has 5 O at 2.08 to 2.46 Å, and one Bi atom has moved 1.5 Å away from it. At a charge of +4, with one unpaired electron and 64% of the atoms' spin on three O and one Bi, it has 5 O at 2.12 to 2.35 Å, and one Bi atom has moved 1.2 Å away from it. At a charge of +1, it has 3 O at 2.16 to 2.53 Å, and one Bi atom has moved 1.5 Å away from it. At a charge of +5, it has 5 O at 2.04 to 2.23 Å, and one Bi atom has moved 1.1 Å away from it.", "At a charge of +1 the defect can capture a hole from the valence-band top, which frees 2.92 eV. The atoms then move, and give 0.74 eV to phonons, so the emission peaks at 2.17 eV. Of that relaxation, 0.30 eV is the correction for the cell's size, mostly for the ions' polarisation beyond it. The motion and its forces are only those within the cell. By the forces that set off that motion, the phonons' mean energy is 48 meV, and so the Huang–Rhys factor is 16. That makes the band 0.44 eV wide at half its height in the cold, and 0.52 eV at 300 K. The two states' parabolas cross 1.6 eV up, which is the classical barrier to capture without light. Any error in HSE06's gap passes into these energies. This capture is at the level (+2/+1), 2.92 eV above the valence-band top and 1.54 eV below the conduction-band bottom. That isn't among the levels above, since the state at a charge of +2 misses being stable by 0.17 eV where it comes nearest. In that state, with one unpaired electron and 59% of the atoms' spin on two Bi, it has 3 O at 2.10 to 2.32 Å, and one Bi atom has moved 1.5 Å away from it. The atoms' path between the two charges isn't known, so the phonons' energy, the Huang–Rhys factor and the barrier can't be trusted. The hole is taken from its band's edge, though by this method it first traps itself in this crystal, by 0.42 eV, which would lower the zero-phonon line by as much. In our tests in GaN, this method's emission peaks were 0.15 to 0.9 eV too low.", "At a charge of +5 the correction for the cell's size is 1.5 eV. It takes the charge as a point, and hasn't been tested here at so high a charge, so what rests on that state is less sure than usual.", "These further numbers aren't settled. With a calculated band mass of 0.94 free-electron masses, a hydrogen-like model would bind the electron at a charge of 0 by under 0.01 eV.", "No charge more negative than +1 was calculated. The defect may rearrange again to take more carriers, so which of those are stable isn't known.", "These numbers aren't settled, and are only for information. With the Fermi level at the valence-band top, the formation energy came out at 6.13 eV or less at a charge of 0. A bound isn't a run's energy, but that of the next charge with a weakly bound carrier added.", "O₂ is taken as no richer than at 1000 K and 1 bar, and all else is at 0 K. With the Fermi level less than 1.49 eV above the valence-band top its energy is below zero, so it would form until it had pushed the Fermi level back.", "The size correction reaches 1.5 eV, so the energy at a charge of +5 is less sure. The charge +4 is stable by only 0.03 eV, which is within this method's error, so it may not be stable at all. Each charge's spin was chosen at a k-point that splits degenerate levels, and in PBEsol unless another came close there, so a higher one may be the true one. Only its likeliest places were calculated, so a lower one may have been missed. Only the nearest neighbours are listed, so longer bonds may be left out. In such a compound of Bi and Ta, HSE06's gap may be too wide as well as too narrow, and the levels' depths err with it. The edges' error also passes into the formation energies of charged states, and of those with a shallow or localised carrier.", "The remaining notes are on the crystal's structure and ground state.", "Without spin–orbit coupling, a wide gap in r²SCAN of an oxide of Bi is typically within about 10% of the measured edge of absorption."]}, "run_times": {"this_property": ["Our DFT code, r²SCAN single point, 7 runs: from 12 s (24 atoms, 24 k-points) to 3.1 min (97 atoms, 1 k-point, charged cell) on 4 vCPUs, summing to 13 min.", "Our DFT code, HSE06 single point with band energies (24 atoms, 18 k-points, bands at 3 k-points): 68 s on 16 vCPUs (AMD EPYC).", "Our DFT code, r²SCAN single point with band energies (24 atoms, 64 k-points, bands at 4 k-points): 22 s on 4 vCPUs (AMD EPYC).", "Our DFT code, r²SCAN DFPT Γ-point phonons, permittivity and Born charges with their ground state (24 atoms, 24 k-points, further k-points of its own for the field's response): 68 s on 16 vCPUs (AMD EPYC).", "Our DFT code, r²SCAN DFPT Γ-point phonons with their ground state (24 atoms, 120 k-points): 2.3 min on 16 vCPUs (AMD EPYC).", "pydefect, finite-size charge corrections, 26 runs: 2 to 4 s each on 4 vCPUs (Intel Xeon), summing to 69 s.", "Its runs, timed or not, include those on the perfect crystal, and any on an element, but not those behind its hull of competing phases."]}}